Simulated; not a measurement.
{"formula": "KAg2PuCl6", "space_group": "R-3", "property": "orbital make-up of the electronic states", "method": {"name": "r²SCAN+U (U = 1 eV on Pu), with Löwdin's projections of the states", "program": "dft", "known_error": "We haven't tested it with a U on an f shell, and without a U another choice of orbitals often changes a share by 10 to 60% of itself, and typically moves a centre by 0.1 eV, or by 0.3 for an early metal's d and 0.7 for a metal's p."}, "notes": ["The DFT code projects the states on free atoms' orbitals, made orthogonal by Löwdin's method, and our own script averages over energy, so counts and shares are approximate.", "A shell's centre is the mean energy of the middle 80% of its filled states, over all its element's atoms, and its marks are the means around their 10% and 90% points. Its count includes its share of the bonds, so a formally empty shell has one too.", "Energies are from the valence-band top, and states are counted down to −12 eV, or −17 for K 3p, Pu 6d and Cl 3p. A shell may have gaps between its marks, so its centre is a mean and needn't be a level. Weight in a distant band can pull a mark far out, and the centre too.", "The U lowers the filled states of the shell that it acts on and raises the empty ones, so these figures depend on its size.", "In reality the 5f states of Pu are much changed by spin–orbit coupling and by correlation, which are left out, so their figures are only a rough guide.", "The shares of the highest filled and the lowest empty state are means over any states that are degenerate with them. Those within 0.3 eV can differ, since a flatter band nearby can outweigh that state.", "The rest of the states lies in shells that aren't named, such as most elements' outer s, or in no orbital, as between the atoms. Most metals' empty p shells aren't projected on, so their neighbours' counts and shares take in part of that weight.", "The d shell of Pu is wide enough to take in part of the neighbours' states, so its weight in the filled states can be too high.", "The remaining notes are on the crystal's structure and ground state.", "With spin–orbit coupling a gap in r²SCAN+U is usually too narrow, so it needn't be nearer the real one than the gap without.", "r²SCAN+U can choose the wrong magnetic order, or give one to a crystal that really has none.", "With a U, an order of the f orbitals can distort a crystal far more than it really does."], "caution": "The crystal's structure or ground state is in some doubt; see the notes after the results.", "structure": {"cell": {"a": 7.174, "c": 19.672}, "sites": [["K", "3a", 0, 0, 0], ["Ag", "6c", 0, 0, 0.3156], ["Pu", "3b", 0, 0, 0.5], ["Cl", "18f", 0.0207, 0.3806, 0.0806]], "relaxed_in": "r²SCAN+U (U = 1 eV on Pu)", "starting_structure": "a calculated one from the Alexandria database"}, "values": {"filled_shells": {"K 3p": {"electrons_per_atom": 6.0, "centre_eV": -12.68, "lower_mark_eV": -12.7, "upper_mark_eV": -12.7}, "Ag 4d": {"electrons_per_atom": 9.9, "centre_eV": -2.11, "lower_mark_eV": -3.7, "upper_mark_eV": -0.9}, "Pu 6d": {"electrons_per_atom": 1.8, "centre_eV": null, "lower_mark_eV": null, "upper_mark_eV": -2.1}, "Pu 5f": {"electrons_per_atom": 5.2, "centre_eV": -0.63, "lower_mark_eV": -2.2, "upper_mark_eV": 0.0}, "Cl 3p": {"electrons_per_atom": 5.5, "centre_eV": -2.94, "lower_mark_eV": -4.1, "upper_mark_eV": -1.2}}, "shares_within_0.3_eV_of_the_valence_band_top_percent": {"Pu 5f": 89, "Cl 3p": 8, "Ag 4d": 2, "the rest": 1}, "shares_within_0.3_eV_of_the_conduction_band_bottom_percent": {"Pu 5f": 92, "Cl 3p": 6, "the rest": 2}, "shares_of_the_highest_filled_state_percent": {"Pu 5f": 91, "Cl 3p": 6, "Ag 4d": 2, "the rest": 1}, "shares_of_the_lowest_empty_state_percent": {"Pu 5f": 93, "Cl 3p": 4, "the rest": 3}, "other_spins_edge_below_the_valence_band_top_eV": 0.69, "other_spins_edge_above_the_conduction_band_bottom_eV": 1.27, "top_and_bottom_have_opposite_spins": false}, "ground_state": {"method": "r²SCAN+U", "program": "dft", "energy_above_hull_meV_per_atom": 45, "magnetic_order": "ferromagnetic", "kind_of_order_is_decided_in_this_method": false}, "notes_on_the_results": {"notes": ["Part of Pu 6d lies far down, among the s bands, which pull its lower mark down to −15.1 eV, and can pull its centre too, which comes out at −6.04 eV, so neither is given as a value.", "The highest energy at which K 3p holds most of the states is −12.66 eV, and the next band begins 8.10 eV above that.", "The remaining notes are on the crystal's structure and ground state.", "The crystal's relaxation moved far from the starting structure.", "The crystal's relaxation began in space group R3 with 10 atoms in the primitive cell, and ended within 0.03 Å of the higher symmetry of space group R-3.", "The ground state's moments on plutonium are the spins alone, without the orbital moments that spin–orbit coupling brings. The real moments on plutonium, and their order, may be quite different, or they may vanish.", "The magnetic order is undecided, since the lowest states are too close to rank with confidence. The spins lie 7.2 Å or more apart and hardly couple, so they would be paramagnetic at all but the lowest temperatures.", "An order of the f orbitals strains the crystal by up to 0.4% and shifts atoms by up to 0.01 Å, which is averaged out in the structure that is given.", "The electrons with a U may settle in several states, and this is the lowest that a search found in this cell."]}, "run_times": {"this_property": ["r²SCAN+U single point with density of states (10 atoms, 100 k-points, 900-point k-mesh for the density of states, spin-polarised): 2.9 min on 16 vCPUs (AMD EPYC)."]}}